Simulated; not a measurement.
{"formula": "Co2VGa", "space_group": "Fm-3m", "property": "a structure, formation energy and energy above competing phases from up to four learned potentials", "method": {"name": "a look by learned potentials, starting from the crystal as relaxed in r²SCAN", "program": "UPET 0.3.1; MACE 0.3.16; ASE 3.30", "run_in": "the learned potential PET-OMATPES", "as_run": ["Learned potentials relaxed the crystal again, with its symmetry kept, so the structure and all values here come from their relaxations and not from DFT's. They give no moments and no gap. This is PET-OMATPES's structure."], "in_general": "Up to four learned potentials, and not DFT, relax the crystal, its elements and its likeliest competing phases: PET-MAD 1.6 and PET-OMATPES, which learned r²SCAN, and PET-OMat and MACE-MPA-0, which learned PBE. The first that suits it gives the values. None has dispersion or tells magnetic orders apart. For nine in ten dense, nonmagnetic crystals, volume was within 1% of r²SCAN's, and energy above competing phases within 25 meV per atom. ASE relaxes each structure, and our own scripts compare their energies. A gas is taken as a solid, with a fixed correction to r²SCAN's gas in the potentials that learned that functional.", "caveats": ["In our tests against r²SCAN, PET-OMATPES's formation energies were typically 0.1 eV too low for each Co (with a scatter of 0.1)."]}, "notes": ["potential | learned from | space group | volume (Å³ per atom) | formation energy (eV per atom) | height above the lowest mixture (meV per atom)", "In our tests against r²SCAN, PET-OMATPES's formation energies were typically 0.1 eV too low for each Co (with a scatter of 0.1).", "Fixed settings of the potentials' relaxations of a crystal and its competing phases, unless a run says otherwise: BFGS moves the atoms and the cell together, in steps of up to 0.15 Å, until the forces are under 0.003 eV/Å or ten energies in a row lie within 0.04 meV per atom. It stops after 300 steps, or fewer in a cell of over 20 atoms, and has then settled only if its energy moved by under 2 meV per atom in the last fifth of those steps."], "caution": "Some of these results are doubtful; see the notes after them.", "structure": {"cell": {"a": 5.718}, "sites": [["Co", "8c", 0.25, 0.25, 0.25], ["V", "4a", 0, 0, 0], ["Ga", "4b", 0.5, 0.5, 0.5]], "relaxed_in": "r²SCAN", "starting_structure": "a measured one from the Crystallography Open Database"}, "values": {"volume_in_a_learned_potential_at_its_own_relaxed_structure_in_Å³_per_atom": 11.71, "formation_energy_in_a_learned_potential_at_its_own_relaxed_structures_in_eV_per_atom": -0.331, "energy_above_competing_phases_in_a_learned_potential_at_its_own_relaxed_structures_in_meV_per_atom": -107}, "notes_on_the_results": {"notes": ["Learned potentials relaxed the crystal again, with its symmetry kept, so the structure and all values here come from their relaxations and not from DFT's. They give no moments and no gap. This is PET-OMATPES's structure.", "Relaxed Co₂VGa: space group Fm-3m, 4 atoms in the primitive cell, 11.71 Å³ per atom, 8.46 g/cm³", "{\"group\": \"Fm-3m\", \"cell\": {\"a\": 5.722}, \"sites\": [[\"Co\", \"8c\", 0.25, 0.25, 0.25], [\"V\", \"4a\", 0, 0, 0], [\"Ga\", \"4b\", 0.5, 0.5, 0.5]]}", "Neighbours: Co has 4 Ga at 2.48 Å, 4 V at 2.48 Å and 6 Co at 2.86 Å. V has 8 Co at 2.48 Å and 6 Ga at 2.86 Å. Ga has 8 Co at 2.48 Å and 6 V at 2.86 Å.", "PET-OMATPES | r²SCAN | Fm-3m | 11.71 | −0.331 | −107", "PET-OMat | PBE | Fm-3m | 11.96 | −0.311 | −86", "MACE-MPA-0 | PBE | Fm-3m | 11.85 | −0.303 | −61", "Each potential's energies are on its own scale. It relaxed the elements too, and the listed phases that were likeliest to compete: 6 compounds of other formulas. In PET-OMATPES the energy above these competing phases is −107 meV per atom, which is the height above the mixture.", "PET-MAD is left out, since it learned from calculations without spin. Given the above, the following numbers count as no result, and can be far off. PET-MAD gave a volume of 11.47 Å³ per atom, a formation energy of −0.416 eV per atom and a height of −25 meV per atom above the lowest mixture.", "In PET-OMATPES and PET-OMat, the lowest mixture is 67% VCo₄Ga₃ (from Alexandria, space group I4/mmm) and 33% VCo (from the Materials Project, space group Pm-3m), by atoms. In MACE-MPA-0 and PET-MAD, it is 67% VCo₄Ga₃ (from Alexandria, space group I4/mmm) and 33% VCo (structure by analogy, space group P4/mmm, relaxed from Pm-3m), by atoms.", "Relaxing the crystal took 3 steps in PET-OMATPES (from PET-OMat's result), 3 steps in PET-OMat and 2 steps in MACE-MPA-0."]}, "run_times": {"this_calculation": ["The learned potentials MACE-MPA-0, PET-MAD, PET-OMat and PET-OMATPES, relaxation in each, 12 runs: from 15 s (2 atoms) to 40 s (8 atoms) on 4 vCPUs, summing to 5.4 min."]}}